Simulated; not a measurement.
{"reaction": "[MoO₂(H₂O)₄]²⁺ + e⁻ ⇌ [MoO(OH)₂(H₂O)₃]⁺", "what": "Reduction of Mo(VI) with only water's ligands, at a net charge of +2, to Mo(V), with no proton", "about": "An equilibrium in water at 25 °C and infinite dilution, of the sort that decides what wet etches, cleans and polishes dissolve and keep in solution. A complex here has one central atom, and is given in its lowest form found, with whatever number of bound waters that has. Ions and ligands are crossed to fill series, so many of these species would really precipitate, polymerise or react further, or form too slowly to be seen, and none of that is considered.", "series": ["Reduction of M(VI) with only water's ligands, at a net charge of +2, to M(V), with no proton", "Reduction of Mo(VI) with only water's ligands, at a net charge of q, to Mo(V), with no proton"], "method": {"solvent": "There are two models of the water, both inside a continuum. The fuller one gives each solute 12 explicit outer waters, beyond any that are bound to its centre. The other has no outer waters. The continuum has no hydrogen bonds, and hydrates small or highly charged ions too weakly, so without outer waters a reaction that neutralises charge is often too favourable by many powers of ten.", "structures": "The learned potential OrbMol-v2, with a cheap continuum and corrections from DFT, searched the number of bound waters, the donors, the protons' places, the shape and the conformation. The lowest forms were then relaxed in B3LYP-D4 by PySCF, in C-PCM water with SMD's radii, with def2-SVP on H to F, def2-TZVP on heavier atoms (less the main groups' f functions), and diffuse functions on N, chalcogens and halogens. They were ranked by their free energy in ωB97M-V, the main method, less 8 kJ/mol for each bound water, which is our estimate of its gain from outer waters. The lowest was given outer waters, as were any close second and any likely form with one or two more bound waters, which may last only among outer ones. The lowest of those was then taken, by that method and the potential's vibrations, or by DFT's own where those were in doubt. It's used in every method. The model with no outer waters uses the form from which that cluster was begun, which needn't be its own lowest. Except under its clusters, a species is described below as it is with no outer waters.", "outer_waters": "The learned potential searched about 250 arrangements of the outer waters on that form, and B3LYP-D4 relaxed the whole of the likeliest cluster in which the solute keeps its protons and ligands. Its vibrations are from one-sided differences of DFT's forces, less the potential's estimate of their anharmonic error. A solute X has the chemical potential of X(H₂O)₁₂, less that of (H₂O)₁₂ at a twelfth of the liquid's concentration. One minimum so stands for the liquid's many arrangements. Bound waters may come off as it relaxes, which leaves more than 12 outer ones, and those further ones are subtracted at water's own chemical potential. The solute's conformation isn't searched again among the waters, so it may keep an inner hydrogen bond that they would really open. A free ligand, or an ion with only water's ligands, usually has the mean of two or three independent searches. Any CCSD(T) value with outer waters is ωB97M-V's, plus what CCSD(T) changes in the reaction without them, in which each proton is for this counted as H₃O⁺ less H₂O. There is none if a species has another form among the waters.", "free_energies": "All methods share the terms for nuclear motion: a rigid rotor with B3LYP-D4's unscaled harmonic vibrations, from differences of its forces, with Grimme's free-rotor entropy for modes under about 100 cm⁻¹. Small imaginary wavenumbers, which waters' nearly free turns often give, count as real. The terms include the spin's multiplicity and the symmetry number, which for a complex and its clusters is that of its donors on the nearest ideal polyhedron, halved if it's chiral and its ligand isn't. A linear complex has the whole molecule's, if that is larger. Other forms, conformers and orbital degeneracy aren't counted. Solutes are at 1 mol/L, and water is the pure liquid.", "stand_ins": "So it searched again, with a closed-shell element standing in for the centre, for the outer waters of [MoO₂(H₂O)₄]²⁺, and for the outer waters of [MoO(OH)₂(H₂O)₃]⁺. DFT relaxed both results with the real element, and the second was taken if it was clearly lower or a new form.", "energies": "Final energies are single points by PySCF, in the def2-TZVPD basis with density fitting, in SMD's continuum of water at 25 °C, with SMD18's radii for Br and I and at least 2 Å for each metal. Elements past Kr have def2's scalar-relativistic core potentials, and there is no other relativity, no spin–orbit coupling and no counterpoise correction. The second continuum is C-PCM, with 1.2 times the van der Waals radii (1.32 Å for H, and at least 2.4 Å for metals) and no surface tensions. The values in a vacuum are on the same structures. There most ions with two or more negative charges don't bind their last electrons, which only the basis holds in. Open shells are unrestricted. Several fillings of the centre's open shell were tried where its levels lie close.", "water": "With outer waters, a water molecule's chemical potential is the step from (H₂O)₁₂ to (H₂O)₁₃, by the means of about 16 searches of each. Without them, it's that of one molecule in the continuum, at 55.34 mol/L.", "protons": "With outer waters, the proton's chemical potential is calculated, as the step from (H₂O)₁₂ to H⁺(H₂O)₁₂. Without them it isn't calculated: its hydration free energy is −1112.5 kJ/mol, which Tissandier and colleagues derived from measurements (as given by Kelly, Cramer and Truhlar, J. Phys. Chem. B 111, 408).", "electrons": "The electron is at the standard hydrogen electrode, with H₂ gas at 1 bar calculated in the same method.", "properties": "Charges, spins and Wiberg's bond orders are of ωB97M-V's orbitals in SMD, in intrinsic atomic orbitals that are built on the free atoms' Hartree–Fock orbitals. The frontier levels are that calculation's too, where the lowest empty one is often a diffuse state, and the dipole is about the centre of mass.", "tests": "Of 464 species that were searched again with twice the starts, 13 came out over 14 kJ/mol lower with outer waters, which is 2.5 powers of ten in a constant, and 13 as much higher. The largest fall was 25 kJ/mol. Of 925 searches of outer waters on ions that had several, 1 ended over 25 kJ/mol above their middle one, or the lower of two. Such a stray is left out, but wouldn't be noticed in a complex with a ligand, which nearly always has only one. In 189 reactions with no outer waters, ωB97M-V/def2-QZVPPD was 2.9 kJ/mol from the main method on average (4.2% of their free energies' mean size). In 189 reactions with no outer waters, ωB97M-V by Psi4 was 0.9 kJ/mol from the main method on average (1.3% of their free energies' mean size).", "runs": "The runs below include those on rival forms, whose warnings needn't apply to the forms that are used."}, "results": [{"model": "with 12 outer waters", "equation": "[MoO₂(H₂O)₄]²⁺ + e⁻ ⇌ [MoO(OH)₂(H₂O)₃]⁺", "known_error": "Against 76 potentials that were measured, or follow from measured constants, ωB97M-V's values with 12 outer waters were 0.20 V off on average (34% of their mean size), with a mean error of +0.12. The other methods' average misses were: PBE0-D3(BJ) 0.19, r²SCAN-D4 0.31, CCSD(T) 0.08 (on 12). Between like-charged cases that differ only in the ion or the ligand, the 104 changes were off by 35% of their measured mean size, and 96% of the 83 of 0.2 V or more had the right sign. Within one oxidation state, the 46 changes were off by 14% of their measured mean size, and 100% of the 35 of 0.2 V or more had the right sign. The check of ωB97M-V, whose marks were 0.3 V, 50% and 85%, was passed. For the 13 with this case's charges, the mean error was +0.08, with a standard deviation of 0.17. For the 47 with only water's ligands, the mean error was +0.14, with a standard deviation of 0.27. Too few have this ion to give an error for those.", "scatter": "Independent searches of one solute's outer waters scatter by about 6 kJ/mol, which here is a standard deviation of about 0.05 in the value.", "standard potential against the hydrogen electrode, in V": {"ωB97M-V": 0.54, "PBE0-D3(BJ)": 0.41, "r²SCAN-D4": 0.1}, "agreement": "The 3 methods agree in sign, and span 0.44, or 81% of ωB97M-V's value. They share the structures and the model of the water, whose errors aren't in that spread."}, {"model": "with no outer waters", "equation": "[MoO₂(H₂O)₄]²⁺ + e⁻ ⇌ [MoO(OH)₂(H₂O)₃]⁺", "known_error": "Against 76 potentials that were measured, or follow from measured constants, ωB97M-V's values with no outer waters were 0.47 V off on average (83% of their mean size), with a mean error of +0.43. The other methods' average misses were: PBE0-D3(BJ) 0.36, r²SCAN-D4 0.27, LC-ωPBE-D3(BJ) 0.44, CCSD(T) 0.29 (on 12). Between like-charged cases that differ only in the ion or the ligand, the 104 changes were off by 29% of their measured mean size, and 99% of the 83 of 0.2 V or more had the right sign. Within one oxidation state, the 46 changes were off by 18% of their measured mean size, and 100% of the 35 of 0.2 V or more had the right sign. The check of ωB97M-V, whose marks were 0.3 V, 50% and 85%, was missed. For the 13 with this case's charges, the mean error was +0.54, with a standard deviation of 0.17. For the 47 with only water's ligands, the mean error was +0.43, with a standard deviation of 0.37. Too few have this ion to give an error for those.", "standard potential against the hydrogen electrode, in V": {"ωB97M-V": 1.19, "PBE0-D3(BJ)": 1.0, "r²SCAN-D4": 0.75, "LC-ωPBE-D3(BJ)": 1.11}, "agreement": "The 4 methods agree in sign, and span 0.44, or 37% of ωB97M-V's value. They share the structures and the model of the water, whose errors aren't in that spread.", "in_another_continuum": {"ωB97M-V in C-PCM": 1.61}}], "free_energy's_parts_kJ_per_mol, with H₂ as the reductant": {"ωB97M-V energy in a vacuum": 384.2, "ωB97M-V SMD solvation": 635.1, "the protons' cited hydration": -1112.5, "B3LYP-D4 nuclear motion, with spin and symmetry": -21.7, "total with no outer waters": -114.9, "ωB97M-V change to the model with outer waters": 62.6, "total with 12 outer waters": -52.3}, "species": [{"species": "[MoO₂(H₂O)₄]²⁺", "spin": "singlet", "coordination_number": 6, "shape": "distorted octahedral", "opposite_each_other": ["H₂O and H₂O", "H₂O and O", "H₂O and O"], "bonds_to_the_centre": [{"donor": "O", "B3LYP-D4_lengths_Å": [1.676, 1.677], "ωB97M-V_bond_orders": [1.94, 1.94]}, {"donor": "H₂O", "B3LYP-D4_lengths_Å": [2.088, 2.094, 2.224, 2.23], "ωB97M-V_bond_orders": [0.4, 0.4, 0.25, 0.24]}], "ωB97M-V_charges_e": {"Mo": 1.93, "H₂O, on average": 0.24, "O, on average": -0.44}, "most_positive_proton": {"on": "O", "ωB97M-V_charge_e": 0.471, "B3LYP-D4_bond_length_Å": 0.976}, "ωB97M-V_levels_eV": {"highest filled": -12.214, "lowest empty": -1.5}, "ωB97M-V_dipole_D": 14.64, "ωB97M-V_SMD_solvation_energy_kJ_per_mol": -1042.8, "B3LYP-D4_zero_point_energy_kJ_per_mol": 278.3, "symmetry_number": 2, "searched": {"relaxations by the learned potential": 264, "constitutions ranked by DFT": 11, "forms that DFT began to relax": 7}, "B3LYP-D4_harmonic_wavenumbers_cm⁻¹": "10 67 131 147 152 158 180 187 199 219 240 246 251 296 349 357 372 385 424 486 492 607 740 757 774 977 1035 1569 1575 1578 1641 3673 3681 3722 3730 3751 3758 3802 3811", "B3LYP-D4_atoms_Å": "Mo 0.000 0.000 0.000; O -1.800 -0.771 1.054; O 0.410 0.830 1.397; O 1.119 0.486 -1.151; O -1.397 1.368 -0.751; O -0.826 -1.461 -1.468; O 0.967 -1.732 0.650; H -2.598 -1.113 0.614; H -2.084 -0.343 1.881; H -1.430 1.517 -1.715; H -2.311 1.364 -0.409; H -1.606 -2.026 -1.336; H -0.759 -1.269 -2.419; H 0.873 -2.005 1.582; H 0.942 -2.532 0.090", "its_clusters_with_outer_waters": [{"hydrogen_bonds_given_to_the_outer_waters": 8, "hydrogen_bonds_taken_from_them": 3, "ωB97M-V_charge_on_them_e": 0.85, "B3LYP-D4_bonds_to_the_centre_Å": {"O": [1.692, 1.699], "H₂O": [1.977, 2.078, 2.224, 2.258]}, "ωB97M-V_chemical_potential_less_that_with_no_outer_waters_kJ_per_mol": -83.4}, {"hydrogen_bonds_given_to_the_outer_waters": 8, "hydrogen_bonds_taken_from_them": 2, "ωB97M-V_charge_on_them_e": 0.86, "B3LYP-D4_bonds_to_the_centre_Å": {"O": [1.696, 1.698], "H₂O": [2.019, 2.021, 2.21, 2.231]}, "ωB97M-V_chemical_potential_less_that_with_no_outer_waters_kJ_per_mol": -86.8}], "the_first_cluster's_B3LYP-D4_atoms_Å": "Mo 0.000 0.000 0.000; O -1.594 -1.297 0.936; O -0.061 0.937 1.415; O 1.234 0.658 -0.953; O -1.504 0.842 -0.969; O -0.292 -1.646 -1.467; O 1.268 -1.429 0.816; H -2.109 -1.871 0.301; H -2.268 -0.816 1.496; H -1.481 0.874 -2.024; H -2.518 0.870 -0.616; H -1.185 -2.084 -1.474; H -0.040 -1.448 -2.411; H 0.896 -2.027 1.548; H 1.807 -1.988 0.173; O 2.977 -0.725 -2.836; H 2.973 -1.499 -2.232; H 2.655 -0.003 -2.268; O -1.770 1.822 3.507; H -1.443 1.589 4.389; H -1.044 1.585 2.895; O 2.705 -2.793 -0.916; H 3.521 -3.170 -0.548; H 2.215 -3.550 -1.279; O -3.309 -5.316 -1.036; H -3.332 -5.707 -0.148; H -2.659 -5.851 -1.520; O 0.509 -0.995 -3.928; H 0.455 -1.663 -4.627; H 1.470 -0.913 -3.685; O 0.041 -2.796 2.638; H 0.051 -3.759 2.521; H -0.789 -2.489 2.214; O -2.708 -2.649 -1.037; H -3.486 -2.159 -1.398; H -2.927 -3.612 -1.034; O -3.426 0.044 2.330; H -4.014 -0.439 2.930; H -2.921 0.697 2.882; O -1.422 0.932 -3.466; H -2.277 0.595 -3.824; H -0.735 0.282 -3.742; O -3.891 0.016 -4.332; H -3.847 -0.620 -5.066; H -4.445 0.741 -4.664; O -4.717 -1.033 -1.931; H -4.504 -0.684 -2.831; H -5.637 -1.336 -1.970; O -3.862 0.913 -0.226; H -3.869 0.602 0.711; H -4.289 0.202 -0.766"}, {"species": "[MoO(OH)₂(H₂O)₃]⁺", "spin": "doublet", "spins_tried": ["doublet"], "ωB97M-V_⟨S²⟩": 0.756, "coordination_number": 6, "shape": "distorted octahedral", "opposite_each_other": ["H₂O and O", "H₂O and OH", "H₂O and OH"], "bonds_to_the_centre": [{"donor": "O", "B3LYP-D4_lengths_Å": [1.681], "ωB97M-V_bond_orders": [1.91]}, {"donor": "OH", "B3LYP-D4_lengths_Å": [1.911, 1.912], "ωB97M-V_bond_orders": [0.82, 0.82]}, {"donor": "H₂O", "B3LYP-D4_lengths_Å": [2.181, 2.231, 2.312], "ωB97M-V_bond_orders": [0.3, 0.27, 0.21]}], "ωB97M-V_charges_e": {"Mo": 1.82, "H₂O, on average": 0.18, "OH, on average": -0.41, "O": -0.54}, "ωB97M-V_spin_on_the_centre": 0.99, "most_positive_proton": {"on": "O", "ωB97M-V_charge_e": 0.45, "B3LYP-D4_bond_length_Å": 0.974}, "ωB97M-V_levels_eV": {"highest filled": -9.475, "lowest empty": -0.379}, "ωB97M-V_dipole_D": 12.99, "ωB97M-V_SMD_solvation_energy_kJ_per_mol": -407.6, "B3LYP-D4_zero_point_energy_kJ_per_mol": 273.8, "symmetry_number": 1, "searched": {"relaxations by the learned potential": 264, "constitutions ranked by DFT": 14, "forms that DFT began to relax": 7}, "other_forms": [{"form": "[MoO(OH)₂(H₂O)₂]⁺", "spin": "doublet", "shape": "square pyramidal", "donors": {"H₂O": 2, "OH": 2, "O": 1}, "free_energy_above_it_with_no_outer_waters_kJ_per_mol": {"ωB97M-V": 10.9, "PBE0-D3(BJ)": 6.5, "r²SCAN-D4": 13.0, "LC-ωPBE-D3(BJ)": 7.2}}], "B3LYP-D4_harmonic_wavenumbers_cm⁻¹": "77 106 132 140 147 157 175 202 204 258 262 274 289 293 332 342 350 374 441 456 596 608 640 678 680 737 986 998 1571 1587 1592 3715 3734 3740 3745 3746 3789 3809 3818", "B3LYP-D4_atoms_Å": "Mo 0.000 0.000 0.000; O 0.783 -1.967 0.930; O -1.728 -0.364 0.731; O -0.270 -1.124 -1.523; O 0.497 0.562 2.048; O -0.077 1.577 -0.577; O 2.162 0.011 -0.553; H 1.053 -2.662 0.306; H 1.468 -1.936 1.618; H -2.401 -0.790 0.174; H -1.159 -1.473 -1.705; H -0.054 0.198 2.763; H 1.423 0.486 2.341; H 2.714 -0.733 -0.258; H 2.655 0.822 -0.343", "its_clusters_with_outer_waters": [{"hydrogen_bonds_given_to_the_outer_waters": 7, "hydrogen_bonds_taken_from_them": 3, "ωB97M-V_charge_on_them_e": 0.39, "B3LYP-D4_bonds_to_the_centre_Å": {"O": [1.681], "OH": [1.918, 1.975], "H₂O": [2.094, 2.156, 2.377]}, "ωB97M-V_chemical_potential_less_that_with_no_outer_waters_kJ_per_mol": -31.2}, {"hydrogen_bonds_given_to_the_outer_waters": 8, "hydrogen_bonds_taken_from_them": 3, "ωB97M-V_charge_on_them_e": 0.46, "B3LYP-D4_bonds_to_the_centre_Å": {"O": [1.685], "OH": [1.941, 1.942], "H₂O": [2.113, 2.123, 2.384]}, "ωB97M-V_chemical_potential_less_that_with_no_outer_waters_kJ_per_mol": -34.9}, {"hydrogen_bonds_given_to_the_outer_waters": 7, "hydrogen_bonds_taken_from_them": 3, "ωB97M-V_charge_on_them_e": 0.42, "B3LYP-D4_bonds_to_the_centre_Å": {"O": [1.683], "OH": [1.939, 1.94], "H₂O": [2.131, 2.139, 2.387]}, "ωB97M-V_chemical_potential_less_that_with_no_outer_waters_kJ_per_mol": -22.7}], "the_first_cluster's_B3LYP-D4_atoms_Å": "Mo 0.000 0.000 0.000; O 0.664 -2.168 0.713; O -1.832 -0.504 0.265; O 0.023 -1.004 -1.701; O 0.016 0.190 2.085; O -0.063 1.610 -0.482; O 2.152 0.116 0.043; H 1.051 -2.659 -0.033; H 1.346 -2.235 1.433; H -2.217 -1.139 -0.375; H -0.764 -1.577 -1.828; H -0.624 -0.412 2.581; H 0.895 0.190 2.586; H 2.748 -0.682 0.009; H 2.588 0.839 -0.510; O 2.854 1.119 -3.912; H 1.878 0.969 -3.949; H 3.243 0.215 -3.908; O 2.244 0.084 3.442; H 2.898 0.744 3.161; H 2.588 -0.783 3.115; O 0.132 0.671 -3.868; H -0.172 0.157 -4.631; H 0.059 0.053 -3.098; O 5.766 -0.921 -1.703; H 5.225 -1.111 -2.507; H 6.576 -1.441 -1.812; O -1.668 -1.450 3.301; H -1.766 -2.221 2.697; H -1.306 -1.818 4.123; O -1.685 -3.473 1.308; H -0.786 -3.115 1.115; H -1.542 -4.385 1.604; O -2.229 -2.740 -1.370; H -3.049 -3.035 -1.791; H -2.176 -3.209 -0.508; O 2.060 -2.702 -2.136; H 1.299 -2.065 -2.055; H 1.683 -3.534 -2.459; O 3.270 1.982 -1.402; H 4.228 2.000 -1.257; H 3.151 1.692 -2.350; O 2.805 -2.340 2.350; H 3.039 -3.149 2.830; H 3.372 -2.312 1.540; O 3.808 -1.990 -0.122; H 4.605 -1.640 -0.593; H 3.272 -2.437 -0.815; O 3.936 -1.433 -3.692; H 4.146 -1.933 -4.496; H 3.254 -1.964 -3.210"}], "run_times": ["a search by a learned potential (OrbMol-v2, with a cheap continuum), with single points by B3LYP-D4 in C-PCM water in PySCF, 3 runs (3 to 18 atoms): 18 to 151 s each on 8 vCPUs (AMD EPYC).", "relaxation of the likeliest forms by B3LYP-D4 in C-PCM water, in PySCF, 5 runs (15 to 18 atoms): 87 to 422 s each on 8 vCPUs (AMD EPYC, Intel Xeon).", "a search by a learned potential (OrbMol-v2, with a cheap continuum), with single points and forces by B3LYP-D4 in C-PCM water in PySCF, 2 runs (15 to 18 atoms): 263 to 296 s each on 8 vCPUs (AMD EPYC).", "relaxation of the likeliest forms by B3LYP-D4 in C-PCM water, in PySCF (3 atoms): 17 s on 4 vCPUs (AMD EPYC).", "vibrations by B3LYP-D4 in C-PCM water, in PySCF, 2 runs (2 to 3 atoms): 5 to 7 s each on 4 vCPUs (AMD EPYC).", "def2-TZVPD single points in PySCF, in four functionals in SMD water, and in ωB97M-V also in C-PCM and a vacuum, 13 runs (2 to 18 atoms): 5 to 583 s each on 4 vCPUs (AMD EPYC).", "vibrations by B3LYP-D4 in C-PCM water, in PySCF, 4 runs (12 to 15 atoms): 146 to 283 s each on 16 vCPUs (AMD EPYC).", "a search for forms with more bound waters by a learned potential (OrbMol-v2, with a cheap continuum), with single points by B3LYP-D4 in C-PCM water in PySCF (18 atoms): 45 s on 8 vCPUs (AMD EPYC).", "a search of outer waters by a learned potential (OrbMol-v2, with a cheap continuum), 9 runs (51 to 54 atoms): 812 to 1,540 s each on 32 vCPUs (AMD EPYC, Intel Xeon).", "relaxation with outer waters by B3LYP-D4 in C-PCM water, in PySCF, 16 runs (51 to 54 atoms): 787 to 2,344 s each on 16 vCPUs (AMD EPYC, Intel Xeon).", "a search of outer waters by a learned potential (OrbMol-v2, with a cheap continuum), with a closed-shell stand-in for the centre, 7 runs (51 to 54 atoms): 1,066 to 1,607 s each on 32 vCPUs (AMD EPYC, Intel Xeon).", "def2-TZVPD single points in PySCF, in three functionals in SMD water, 7 runs (51 to 54 atoms): 881 to 1,843 s each on 16 vCPUs (AMD EPYC, Intel Xeon).", "vibrations with outer waters by B3LYP-D4 in C-PCM water, in PySCF, 13 runs (51 atoms): 1,358 to 2,107 s each on 32 vCPUs (AMD EPYC, Intel Xeon).", "relaxation by B3LYP-D4 in C-PCM water, in PySCF (2 atoms): 17 s on 4 vCPUs (AMD EPYC)."]}